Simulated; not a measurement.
{"formula": "Zn2GaO2N", "space_group": "Cmc2_1", "property": "piezoelectric response", "method": {"name": "r²SCAN, from the Berry phases and stresses of strained cells, the Born charges and the vibrations at Γ, at 0 K", "program": "dft", "known_error": "In our tests of r²SCAN on three crystals like wurtzite, d₃₃ was 2 to 20% from the measured one, and a soft crystal's coefficients, or those whose electrons' and atoms' parts largely cancel, can be much further off."}, "notes": ["The coefficients are the independent ones of one domain, in Voigt's notation, with x along a and y in the plane of a and b. e is for a held strain, and d for a free crystal.", "The remaining notes are on the crystal's structure and ground state.", "The gap of an oxide of Zn, Cd, In or tetravalent Sn in r²SCAN is often half the real one."], "values": {"largest_longitudinal_e_C_per_m2": 0.92, "largest_longitudinal_d_pC_per_N": 5.6, "largest_shear_d_pC_per_N": 8.9, "size_of_hydrostatic_d_pC_per_N": 0.9, "largest_longitudinal_g_mV_m_per_N": 54.8, "largest_thickness_coupling_k2_percent": 3.1, "largest_shear_thickness_coupling_k2_percent": 6.4, "largest_clamped_film_e31f_C_per_m2": 0.99, "largest_harvesting_figure_GPa": 10.1, "e_C_per_m2": {"e15": 0.42, "e24": 0.41, "e31": 0.65, "e32": 0.63, "e33": -0.92}, "d_pC_per_N": {"d15": 8.4, "d24": 7.4, "d31": 3.5, "d32": 3.0, "d33": -5.6}, "elastic_constants_GPa": {"C11": 245, "C12": 126, "C13": 104, "C22": 252, "C23": 102, "C33": 281, "C44": 54.6, "C55": 49.2, "C66": 54.6}}, "structure": {"cell": {"a": 9.607, "b": 5.59, "c": 5.229}, "sites": [["Zn", "8b", 0.1613, 0.1707, 0], ["Ga", "4a", 0, 0.3443, 0.4941], ["O", "8b", 0.1602, 0.1729, 0.6118], ["N", "4a", 0, 0.3433, 0.1331]], "relaxed_in": "r²SCAN", "starting_structure": "a calculated one from the Alexandria database"}, "ground_state": {"method": "r²SCAN", "program": "dft", "energy_above_hull_meV_per_atom": 18, "magnetic_order": "none"}, "notes_on_the_results": {"notes": ["The longitudinal e is largest in size along c, at −0.92 C/m². Of that, +0.73 comes from the electrons with the atoms held, and −1.65 from the atoms' shifts, to which the vibration at 370 cm⁻¹ (85% O, by kinetic energy) gives −1.12.", "A plate's most nearly longitudinal thickness vibration has a coupling k² of up to 3.1%, with the plate's normal along c. Along it, the static permittivity with the cell held is 10.6, and the stiffness against stretching is 281 GPa. A shear thickness vibration's k² is up to 6.4%, with the normal along (x, y, z) = (0.54, 0.00, 0.84). Its motion is along (x, y, z) = (0.90, 0.00, −0.43), with an e of 0.67 C/m² in size and a stiffness at zero field of 72.3 GPa. The static permittivity along that normal is 10.2.", "In a film that its substrate holds in the plane, the transverse coefficient e₃₁,f, which is the charge on its faces for a stretch in the plane, is up to 0.99 C/m² in size, with the film's normal along c. With that normal, e₃₁,f is +0.99 C/m² for a stretch along (x, y, z) = (1.00, 0.00, 0.00), against +0.96 for one across that. Of the +0.99, −0.63 comes from the electrons with the atoms held, and +1.62 from the atoms' shifts, to which the vibration at 370 cm⁻¹ (85% O, by kinetic energy) gives +0.88. The harvesting figure e₃₁,f²/ε is up to 10.1 GPa, with the normal along c, where the film's relative permittivity is 10.9.", "In size, the largest longitudinal d is 5.6 pC/N, along c. The largest voltage coefficient g of a plate with electrodes on its faces, which is d over the free crystal's permittivity, both along its normal, is 54.8 mV m/N, along c. The largest shear coefficient of any cut is 8.9 pC/N in size, with the field along (x, y, z) = (0.50, 0.00, 0.86), and the shear in a plane that contains the field. The hydrostatic coefficient, which is the polarisation that an equal pressure on all sides gives, is 0.9 pC/N in size. For a field along the polar axis, in whichever sense gives the larger result, the least of the three principal strain coefficients is −3.5 pC/N."]}, "run_times": {"this_property": ["r²SCAN DFPT Γ-point phonons, permittivity and Born charges with their ground state (12 atoms, 5×5×5 k-mesh, 5×5×5 k-mesh for the density and further k-points of its own for the field's response): 4.1 min on 4 vCPUs (Intel Xeon Platinum 8488C).", "r²SCAN single point with Berry-phase polarisation, 7 runs (12 atoms, 252 k-points): 37 to 55 s each on 4 vCPUs (AMD EPYC), summing to 5.3 min.", "Together these used 38 vCPU-minutes."]}}